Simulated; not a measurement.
{"formula": "EuNi2B2C", "space_group": "I4/mmm", "property": "Mössbauer parameters", "of": {"nucleus": "151Eu"}, "method": {"name": "r²SCAN", "program": "dft", "known_error": "In our tests its isomer shifts missed 26 measured ones by 1.3 mm/s on average, of a range of 14."}, "notes": ["The parameters are for atoms at rest. Velocities are for the γ ray of 21.54 keV. The coupling is eQVzz, for the ground level's tabulated quadrupole moment Q of +903 mb (Stone, IAEA, INDC(NDS)-0833, 2021).", "The isomer shift is against EuF₃, from the density at the nucleus by a straight line that is fitted to the measured shifts of 26 sites. It spreads the shifts of Eu(II) about half as widely again as they are measured. For Eu(III) it has held only in oxides and a fluoride. Beside Cl and Br, r²SCAN left that ion partly divalent, and its shift 4 mm/s too low. We haven't compared this nucleus's calculated couplings with measured ones.", "Spin–orbit coupling is left out, which can move the gradients at and beside Eu. In our tests it moved some heavy elements' by next to nothing, and Bi's in Bi₂Se₃ by over half.", "The gradients are those of the magnetic state, whose order, uneven filling of the orbitals or slight distortion can give a site a gradient or an asymmetry that the structure's symmetry forbids.", "In a metal, Eu that is really trivalent or of intermediate valence can come out too nearly divalent, with a shift that is several mm/s too low.", "The remaining notes are on the crystal's structure and ground state.", "r²SCAN puts Eu's filled 4f levels too high, which narrows the gap of a compound of divalent Eu or closes it, and its volume can be 5% too small. It also binds trivalent Eu too weakly, by about 0.6 eV for each Eu atom beyond its usual error, in our test against measurement.", "r²SCAN can choose the wrong magnetic order in a metal."], "caution": "The crystal's structure or ground state is in some doubt; see the notes after the results.", "values": {"sites": {"Eu": {"isomer_shift_mm_per_s": -5.5, "quadrupole_coupling_mm_per_s": null}}}, "structure": {"cell": {"a": 3.652, "c": 10.009}, "sites": [["Eu", "2a", 0, 0, 0], ["Ni", "4d", 0, 0.5, 0.25], ["B", "4e", 0, 0, 0.3518], ["C", "2b", 0, 0, 0.5]], "relaxed_in": "r²SCAN", "starting_structure": "a calculated one from the Materials Project"}, "ground_state": {"method": "r²SCAN", "program": "dft", "energy_above_hull_meV_per_atom": 0, "magnetic_order": "antiferromagnetic", "kind_of_order_is_decided_in_this_method": false}, "notes_on_the_results": {"notes": ["At Eu the calculation gives a quadrupole coupling eQVzz of +20.12 mm/s, from Vzz = +16.0 along c and η = 0.02, with Vzz in 10²¹ V/m².", "No quadrupole coupling is given as a value, since the f shell isn't half full, and this calculation can't be relied on for which of its orbitals are filled.", "No hyperfine field is given, since in our tests at Eu and Gd its contact part was 3 to 8 times the whole measured field.", "The remaining notes are on the crystal's structure and ground state.", "The magnetic order is undecided, since the lowest states are too close to rank with confidence."]}, "run_times": {"this_property": ["r²SCAN single point with electric field gradients, 2 runs (12 atoms, spin-polarised): 27 s (1,620 k-points) and 32 s (768 k-points) on 16 vCPUs."]}}